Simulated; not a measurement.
{"formula": "Sb6O7(SO4)2", "space_group": "Ccc2", "property": "spontaneous polarisation and its reversal", "method": {"name": "r²SCAN, by the Berry phase along a path from a relaxed non-polar structure, at 0 K", "program": "The DFT code, with our own scripts for that structure, the path, the branch and the barrier", "known_error": "In our tests on 22 ferroelectric phases, the polarisation at 0 K was typically 28% from the one measured at finite temperature and usually too high, by half or more in all five with barriers under 5 meV per atom. At worst it was 6.6 times the measured one in SrBi₂Ta₂O₉ and 3.5 times in Sn₂P₂S₆, or 1.9 and 2.3 times other published values, which we took up only after seeing those misses. No measurement tests the barrier or the field."}, "notes": ["The polarisation is the change from the reference, a non-polar structure halfway to the reversed crystal, on the one branch that the Berry phase follows over 8 points of a path from there to the crystal, which are interpolated and not relaxed. It is the charge that this route carries, and one that moves other atoms, or turns whole molecules, can give another size or the opposite sign.", "The reference was relaxed with its symmetry held, and is given with its own axes, origin and order of sites.", "The shifts of the crystal's sites run from the reference to the crystal, and are measured from the mean of the O atoms.", "The reference is the top of the path. Another route could be easier.", "The ideal field comes from the path's steepest slope of the energy against the polarisation, with the whole crystal turning over at once. Real crystals switch at far lower fields, by moving the walls between domains, if they don't break down first.", "Of four far references that were found, DFT was given only the one that a learned potential, PET-OMat, chose after relaxing each itself. No value here is the potential's.", "References were sought only in the crystal's primitive cell. An antipolar order that needs a larger cell wasn't tried, and could lie far lower, even below the crystal.", "The values leave out spin–orbit coupling.", "The remaining notes are on the crystal's structure and ground state.", "The gap in r²SCAN is typically 20 to 30% too narrow, by our tests."], "caution": "Some of these results are doubtful; see the notes after them.", "structure": {"cell": {"a": 12.192, "b": 18.908, "c": 5.911}, "sites": [["Sb", "8d", 0.0905, 0.2084, 0], ["Sb", "8d", 0.1081, 0.0663, 0.366], ["Sb", "8d", 0.1901, 0.4343, 0.9782], ["O", "4a", 0, 0, 0.225], ["O", "8d", 0.0075, 0.1656, 0.2669], ["O", "8d", 0.0566, 0.2863, 0.5877], ["O", "8d", 0.077, 0.414, 0.5368], ["O", "8d", 0.1531, 0.1025, 0.046], ["O", "8d", 0.1906, 0.332, 0.3209], ["O", "8d", 0.2175, 0.3463, 0.7245], ["O", "8d", 0.24, 0.0012, 0.2562], ["S", "8d", 0.1328, 0.3458, 0.5343]], "relaxed_in": "r²SCAN", "starting_structure": "a measured one from the Crystallography Open Database"}, "values": {"spontaneous_polarisation_μC_per_cm2": 59.4, "switching_barrier_upper_bound_meV_per_atom": 59.5, "polar_well_depth_upper_bound_meV_per_atom": 59.5, "ideal_switching_field_upper_bound_MV_per_cm": 25.1, "its_components_along_the_axes_μC_per_cm2": {"c": -59.4}, "quanta_between_branches_μC_per_cm2": {"c": 13.9}, "shifts_along_the_polarisation_Å": {"Sb1": 0.18, "Sb2": 0.97, "Sb3": 0.31, "O1": 0.33, "O2": 0.08, "O3": -0.34, "O4": -0.04, "O5": -0.09, "O6": -0.04, "O7": 0.13, "O8": 0.14, "S": -0.02}, "reference_band_gap_eV": 2.64, "reference_energy_above_the_crystal_meV_per_atom": 59.5, "reference_structure": {"space_group": "Cccm", "cell": {"a": 12.61, "b": 20.32, "c": 5.506}, "sites": [["Sb", "8l", 0.0947, 0.1965, 0], ["Sb", "8l", 0.1119, 0.9459, 0], ["Sb", "8l", 0.1982, 0.425, 0], ["O", "4a", 0, 0, 0.25], ["O", "8g", 0.2119, 0, 0.25], ["O", "8h", 0, 0.1607, 0.25], ["O", "8l", 0.0548, 0.5963, 0], ["O", "8l", 0.0707, 0.7172, 0], ["O", "8l", 0.1526, 0.1038, 0], ["O", "16m", 0.1981, 0.3493, 0.2831], ["S", "8l", 0.1228, 0.6535, 0]]}}, "ground_state": {"method": "r²SCAN", "program": "dft", "energy_above_hull_meV_per_atom": 0, "magnetic_order": "none"}, "notes_on_the_results": {"notes": ["The path has a gap at every point that was calculated.", "The search went on to far references, which take a large shear, or a shift of over 1.2 Å for some atom or 0.56 Å as a root mean square. Their paths' values are printed only for comparison, since a real crystal may well not switch by so long a route.", "A far one, in space group P-42c, lies 215 meV per atom above the crystal. Its unrelaxed path's barrier is 394 meV per atom, and it carries 3.8 μC/cm²."]}, "run_times": {"this_property": ["r²SCAN relaxation, 6 runs (46 atoms): from 17 s (16 k-points, 2 steps) to 40 s (16 k-points, 14 steps) on 16 vCPUs (AMD EPYC), summing to 2.8 min.", "r²SCAN single point with band energies, 6 runs (46 atoms): from 14 s (12 k-points, bands at 6 k-points) to 37 s (12 k-points, bands at 34 k-points) on 16 vCPUs (AMD EPYC), summing to 2.2 min.", "r²SCAN single point with Berry-phase polarisation, 18 runs (46 atoms, 45 k-points): 16 to 41 s each on 16 vCPUs, summing to 6.5 min.", "The learned potential PET-OMat, screening of polarisation-switching paths (46 atoms, 4 paths): 48 s on 4 vCPUs (AMD EPYC).", "Together these used 3.1 vCPU-hours."]}}